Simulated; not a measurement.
{"formula": "Mg2CuGa", "space_group": "P2_1/m", "property": "electric field gradients and quadrupole couplings", "method": {"name": "r²SCAN", "program": "dft", "known_error": "In our tests on 74 crystals, 83 quadrupole couplings of various elements lay typically 10% from the measured ones, and within 25% four times in five, though small ones can be far off."}, "notes": ["The gradients are for atoms at rest. Vzz is the tensor's principal value of largest size. A coupling is the size of eQVzz/h, for the isotope's tabulated quadrupole moment Q (Stone, IAEA, INDC(NDS)-0833, 2021). A site's number counts its element's sites in the structure's order."], "caution": "Some of these results are doubtful; see the notes after them.", "values": {"sites": {"Mg1": {"Vzz_1e21_V_per_m2": 0.87, "asymmetry": 0.62, "isotope": "25Mg", "quadrupole_coupling_size_MHz": 4.16, "highest_NQR_line_MHz": 1.17}, "Mg2": {"Vzz_1e21_V_per_m2": -0.6, "asymmetry": 0.07, "isotope": "25Mg", "quadrupole_coupling_size_MHz": 2.87, "highest_NQR_line_MHz": 0.861}, "Cu": {"Vzz_1e21_V_per_m2": 1.47, "asymmetry": 0.9, "Vzz_axis": "at 86° to its shortest bond (to Ga)", "isotope": "63Cu", "quadrupole_coupling_size_MHz": 7.84, "highest_NQR_line_MHz": 4.42}, "Ga": {"Vzz_1e21_V_per_m2": -5.43, "asymmetry": 0.93, "isotope": "69Ga", "quadrupole_coupling_size_MHz": 22.4, "highest_NQR_line_MHz": 12.7}}}, "structure": {"cell": {"a": 5.375, "b": 4.232, "c": 6.406, "beta": 108.75}, "sites": [["Mg", "2e", 0.1387, 0.25, 0.411], ["Mg", "2e", 0.2251, 0.25, 0.9259], ["Cu", "2e", 0.6124, 0.25, 0.3279], ["Ga", "2e", 0.6445, 0.25, 0.7504]], "relaxed_in": "r²SCAN", "starting_structure": "a calculated one from the Alexandria database"}, "ground_state": {"method": "r²SCAN", "program": "dft", "energy_above_hull_meV_per_atom": 45, "magnetic_order": "none"}, "notes_on_the_results": {"notes": ["At Cu, a coarser mesh of k-points changes the gradient by 5%.", "By Löwdin's projections, Cu's d orbitals hold 9.79 electrons, and dxy + dx²−y² − (dxz + dyz)/2 − dz² is −0.02, with z along the axis of Vzz. These counts move charge from anions to cations, so they compare only between sites with like neighbours, and to about 0.03 electron. A positive imbalance makes Vzz more positive, but uneven p orbitals, which aren't counted, often outweigh it.", "At Mg1, Mg2 and Ga, a coarser mesh of k-points may change the gradient by up to a quarter, or by 0.04 × 10²¹ V/m² where it is small.", "Where the asymmetry is near 1, Vzz's sign and axis say little."]}, "run_times": {"this_property": ["r²SCAN single point with electric field gradients, 2 runs (8 atoms): 19 s (1,386 k-points) and 30 s (2,860 k-points) on 16 vCPUs (AMD EPYC).", "r²SCAN single point (8 atoms, 616 k-points): 13 s on 16 vCPUs (AMD EPYC).", "Together these used 17 vCPU-minutes."]}}